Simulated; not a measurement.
{"formula": "TlZn4Sb3O12", "space_group": "R3", "property": "spin–orbit splittings at the band edges", "method": {"name": "r²SCAN with spin–orbit coupling", "program": "dft", "known_error": "In our tests on 11 semiconductors with no atom heavier than tellurium, r²SCAN's split-off energies were typically 5% under the measured ones (in Carrier and Wei, arXiv:cond-mat/0403409), while its gaps are usually too narrow, and its spin splittings have had only one test against measurement (Sakano et al., arXiv:1205.3005)."}, "notes": ["The bands, and so the gap, were made self-consistent with spin–orbit coupling, with no atom moved.", "Coordinates of k are in the reciprocal axes of the conventional cell.", "The remaining notes are on the crystal's structure and ground state.", "The gap of an oxide of Zn, Cd, In or tetravalent Sn in r²SCAN is often half the real one."], "structure": {"cell": {"a": 10.926, "c": 7.347}, "sites": [["Tl", "3a", 0, 0, -0.0004], ["Zn", "3a", 0, 0, 0.4755], ["Zn", "9b", 0.117, 0.3651, 0.8755], ["Sb", "9b", 0.016, 0.5719, 0.122], ["O", "9b", 0.0155, 0.608, 0.6243], ["O", "9b", 0.0547, 0.1819, 0.3249], ["O", "9b", 0.1246, 0.3882, 0.6092], ["O", "9b", 0.1784, 0.6937, 0.2904]], "relaxed_in": "r²SCAN", "starting_structure": "a guess, made by putting other elements into another crystal's structure, and relaxing or resizing it with learned potentials"}, "values": {"r²SCAN_gap_without_the_coupling_eV": 2.49, "r²SCAN_gap_with_the_coupling_eV": 2.49, "valence_top_at": "near k = (0, 0, 0.75)", "conduction_bottom_at": "Γ", "valence_spin_splitting_meV": 0, "conduction_spin_splitting_meV": 0, "conduction_spin_splitting_coefficient_α_eV_Å": "under 0.05"}, "ground_state": {"method": "r²SCAN", "program": "dft", "energy_above_hull_meV_per_atom": 0, "magnetic_order": "none"}, "notes_on_the_results": {"notes": ["Without the coupling, neither edge is a threefold level that lies clear of the other bands, so no split-off energy is given.", "Spins at the valence edge: the band's two branches lie within 1 meV of each other. The edge is a valley away from the k-points at which time reversal makes them meet, so it has no linear coefficient.", "Spins at the conduction edge: the band's two branches lie within 1 meV of each other. Near Γ they have no splitting that is linear in k, or one with a coefficient under 0.05 eV Å. The fit gives about 0.028, which is too small to be resolved here."]}, "run_times": {"this_property": ["r²SCAN+SOC single point with band energies (20 atoms, 54 k-points, with a search for the band edges over many further k-points): 38 s on 16 vCPUs (AMD EPYC)."]}}